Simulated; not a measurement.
{"formula": "SrCaIr2", "space_group": "Amm2", "property": "Bader charges", "method": {"name": "r²SCAN, with Bader's analysis of the density", "program": "our DFT code", "known_error": "In our tests on over 100 crystals, our DFT code's and VASP's mean charges of an element differed by 0.01 e in the median, and by about 0.3 e at most, in perchlorates, where our DFT code's match a calculation with all the electrons."}, "notes": ["Sites are numbered by element in the order of the structure's list, and are given only where an element's atoms differ by 0.05 e or more.", "A Bader charge is not an oxidation state: in a salt it's usually smaller, and in an alloy it also counts how the atoms share the space.", "Our own script averages the atoms' charges, and gives any maximum of the density on a bond between two like atoms of a non-metal or metalloid to those atoms.", "Electrons between the atoms, as in an electride, count as an atom's unless the density has a maximum there.", "The values leave out spin–orbit coupling."], "structure": {"cell": {"a": 4.501, "b": 4.659, "c": 10.048}, "sites": [["Sr", "2a", 0, 0, 0], ["Ca", "2b", 0.5, 0, 0.2907], ["Ir", "2a", 0, 0, 0.6919], ["Ir", "2b", 0.5, 0, 0.6128]], "relaxed_in": "r²SCAN", "starting_structure": "a calculated one from the Alexandria database"}, "values": {"mean_charges_e": {"Sr": 1.33, "Ca": 1.37, "Ir": -1.35}, "charges_of_unlike_sites_e": {"Ir1": -1.31, "Ir2": -1.39}, "mean_basin_volumes_Å3": {"Sr": 20.4, "Ca": 15.8, "Ir": 34.6}}, "ground_state": {"method": "r²SCAN", "program": "our DFT code", "energy_above_hull_meV_per_atom": 72, "magnetic_order": "none"}, "run_times": {"this_property": ["Our DFT code, r²SCAN single point with Bader charges (4 atoms, 2,000 k-points): 45 s on 4 vCPUs (AMD EPYC)."]}}